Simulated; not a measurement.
{"formula": "MgGeN2", "space_group": "Pna2_1", "property": "point defect", "of": {"defect": "C on N's site", "site": ["N", "4a", 0.1006, 0.1439, 0.406]}, "method": {"name": "r²SCAN supercell at one k-point, searched from several starting structures in PBEsol, corrected for its size, and set against HSE06's band edges", "program": "VASP 6.6.1, with our DFT code for the band edges and the permittivity, and pydefect 0.10.1 for the correction", "known_error": "Twenty-four acceptors' levels were 0.26 eV from measured ones on average, and mostly too deep; formation energies were 0.5 eV off for Schottky and Frenkel pairs, nearly all in halides, and a like calculation of neutral oxygen vacancies was 0.8 eV off."}, "notes": ["N₂ is taken as no richer than at 1000 K and 1 bar, and all else is at 0 K.", "The remaining notes are on the crystal's structure and ground state.", "The gap in r²SCAN is typically 20 to 30% too narrow, by our tests."], "values": {"host_band_gap_eV": 4.14, "stable_charges": [1, 0, -1], "transition_levels": [{"charges": "+1/0", "above_valence_band_eV": 0.68, "below_conduction_band_eV": 3.46}, {"charges": "0/-1", "above_valence_band_eV": 2.0, "below_conduction_band_eV": 2.14}], "formation_energy_with_fermi_level_at_valence_band_top_eV": {"+3": 2.15, "+2": 2.67, "+1": 2.06, "0": 2.74, "-1": 4.74}, "formation_energy_with_fermi_level_in_mid_gap_eV": 2.67, "growth_for_these_energies": {"favours_the_defect": "most", "chemical_potentials_from_elements_at_0_K_eV": {"C": -0.08, "N": -1.05}, "in_equilibrium_with": ["elemental Ge", "solid Mg₃N₂ from the Materials Project", "solid MgCN₂ from the Materials Project"]}, "unpaired_electrons": {"+1": 2, "0": 1, "-1": 0}, "capture_of_a_carrier": {"charge_before": 0, "captures": "electron", "zero_phonon_line_eV": 2.14, "relaxation_energy_eV": 0.59, "mean_phonon_energy_meV": 65, "huang_rhys_factor": 9.2, "classical_barrier_to_nonradiative_capture_eV": 1.01, "emission_peak_if_radiative_eV": 1.55, "emission_width_at_300_K_eV": 0.5}}, "structure": {"cell": {"a": 5.497, "b": 6.606, "c": 5.171}, "sites": [["Mg", "4a", 0.0849, 0.1234, 0], ["Ge", "4a", 0.0736, 0.6258, 0.0078], ["N", "4a", 0.0598, 0.6066, 0.3673], ["N", "4a", 0.1006, 0.1439, 0.406]], "relaxed_in": "r²SCAN", "starting_structure": "a calculated one from the Materials Project"}, "ground_state": {"method": "r²SCAN", "program": "our DFT code", "energy_above_hull_meV_per_atom": 0, "magnetic_order": "none"}, "notes_on_the_results": {"notes": ["Charges from +3 to −1 were calculated, in a supercell of 64 atoms whose images lie 10.0 Å apart. There, at one mean-value k-point, away from Γ, VASP relaxed 16 defect structures with PBEsol, and then, with r²SCAN, the best at each charge that the defect held. A relaxation stops, often at its first step in the second functional, once it is predicted to gain under 4 meV more in the first or 8 meV in the second, and that gain is counted. One that runs out of steps may have up to 50 meV left. The size correction (after Kumagai and Oba) uses a static permittivity of 8.0 to 9.4 by axis. Of two sites it is on the one that is lowest at a charge of −1, by 0.16 eV in PBEsol. Its other charges were started only there, and on another site its levels may differ.", "Aligned by the mean electrostatic potential, HSE06's valence-band top lies 0.58 eV below r²SCAN's, and its conduction-band bottom 0.18 eV above r²SCAN's, whose gap is 3.38 eV with the supercell's settings. Unless it is said below, a deep level stays put while those edges move, so its depth changes by that edge's shift.", "At a charge of −1, it has 2 Ge at 1.87 Å and 2 Mg at 2.09 to 2.12 Å, where N had 2 Ge at 1.87 Å and 2 Mg at 2.10 Å. At a charge of 0, with one unpaired electron and 61% of the atoms' spin on one C, it has 2 Ge at 1.91 Å and 2 Mg at 2.16 to 2.21 Å, where N had 2 Ge at 1.87 Å and 2 Mg at 2.10 Å. At a charge of +1, with two unpaired electrons and 56% of the atoms' spin on one C, it has 2 Ge at 1.96 Å and 2 Mg at 2.28 to 2.32 Å, where N had 2 Ge at 1.87 Å and 2 Mg at 2.10 Å.", "At a charge of +3 it or the atoms near it can rearrange, but the best such structure that was found misses being stable by 0.09 eV where it comes nearest: it has 1 N at 1.30 Å and 1 Ge at 1.96 Å, where N had 2 Ge at 1.87 Å and 2 Mg at 2.10 Å, and lies 1.4 Å off the site, and one Ge atom has moved 0.9 Å off its site.", "At a charge of 0 the defect can capture an electron from the conduction-band bottom, which frees 2.14 eV. The atoms then move, by 1.3 amu^½ Å in mass-weighted distance, and give 0.59 eV to phonons, so the emission peaks at 1.55 eV. Of that relaxation, 0.22 eV is the correction for the cell's size, mostly for the ions' polarisation beyond it. The motion and its forces are only those within the cell. By the forces that set off that motion, the phonons' mean energy is 65 meV, and so the Huang–Rhys factor is 9.2. That makes the band 0.46 eV wide at half its height in the cold, and 0.50 eV at 300 K. The two states' parabolas cross 1.0 eV up, which is the classical barrier to capture without light. Any error in HSE06's gap passes into these energies. Stiff modes rule the phonons' mean energy, so the Huang–Rhys factor is a lower bound. In our tests in GaN, this method's emission peaks were 0.15 to 0.9 eV too low.", "The size correction reaches 1.9 eV, so the energy at a charge of +3 is less sure. Each charge's spin was chosen in PBEsol, at a k-point that splits degenerate levels, so a higher one may be the true one. Only the nearest neighbours are listed, so longer bonds may be left out. HSE06 often makes so wide a gap too narrow, by a few tenths of an eV or, in the widest, by over 2 eV, so levels may lie further from one edge or both than is given, and one just inside the true gap may be missed. The edges' error also passes into the formation energies of charged states, and of those with a shallow or localised carrier.", "The remaining notes are on the crystal's structure and ground state.", "An estimate puts this formula's other structure higher. It rests on a stored DFT result in our DFT code's r²SCAN+rVV10, shifted by a fit to the scale of our DFT code's r²SCAN. Only the shift depends on a structure that a learned potential relaxed."]}, "run_times": {"this_property": ["Our DFT code, r²SCAN single point (16 atoms, 54 k-points): 16 s on 4 vCPUs (AMD EPYC).", "Our DFT code, HSE06 single point with band energies (16 atoms, 36 k-points, bands at 1 k-point): 32 s on 16 vCPUs (Intel Xeon).", "Our DFT code, r²SCAN single point with band energies (16 atoms, 108 k-points, bands at 4 k-points): 24 s on 4 vCPUs (AMD EPYC).", "Our DFT code, r²SCAN DFPT Γ-point phonons, permittivity and Born charges with their ground state (16 atoms, 54 k-points, 54-point k-mesh for the density and further k-points of its own for the field's response): 37 s on 16 vCPUs (AMD EPYC).", "pydefect, finite-size charge corrections, 20 runs: 2 to 3 s each on 4 vCPUs (Intel Xeon), summing to 42 s.", "Its runs, timed or not, include those on the perfect crystal, and any on an element, but not those behind its hull of competing phases."]}}